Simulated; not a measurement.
{"formula": "Ba3CaGe2", "space_group": "Ibam", "property": "dielectric response", "method": {"name": "r²SCAN perturbation theory, at 0 K", "program": "dft", "known_error": "In our tests against measurements, in r²SCAN, electronic permittivities were typically 5% off (81 crystals)."}, "caution": "Some of these results are doubtful; see the notes after them.", "values": {"static_permittivity": null, "electronic_permittivity": null, "ionic_permittivity": null, "refractive_index": null, "principal_refractive_indices": null, "birefringence": null, "reflectance_below_the_gap": null, "electronic_polarisability_Å3_per_formula_unit": null, "static_permittivity_tensor": null, "electronic_permittivity_tensor": null, "born_charges_e": null, "infrared_active_frequencies_cm-1": null, "permittivity_that_each_adds": null, "other_optical_frequencies_cm-1": null, "highest_polar_longitudinal_frequency_cm-1": null}, "structure": {"cell": {"a": 7.748, "b": 16.053, "c": 7.319}, "sites": [["Ba", "4a", 0, 0, 0.25], ["Ba", "8j", 0.2017, 0.3126, 0], ["Ca", "4b", 0.5, 0, 0.25], ["Ge", "8j", 0.2223, 0.6128, 0]], "relaxed_in": "r²SCAN", "starting_structure": "a calculated one from the Alexandria database"}, "ground_state": {"method": "r²SCAN", "program": "dft", "energy_above_hull_meV_per_atom": 43, "magnetic_order": "none"}, "notes_on_the_results": {"notes": ["The numbers that follow are only as calculated, and are too unsure to count as results. In r²SCAN the least direct gap is only 0.17 eV, under our limit of 0.3 eV, below which the response to a field may not be converged.", "Electronic permittivity ε∞, with the ions held: 16.64 along a, 14.79 along b and 15.87 along c, with a mean of 15.77. Well below the gap and above the vibrations, the mean gives a refractive index of 3.971, and the birefringence is 0.234. The least direct gap is only 0.17 eV in r²SCAN, whose gaps are usually too narrow, so the electronic permittivity and the figures that grow with it may be too large. In our tests r²SCAN's ε∞ was 7% above measurement in GaAs, but 29% in Cu₂O, whose band edge has d states.", "Born charges in e, as means over directions: Ba1 +1.04 (principal values +0.85, +1.04 and +1.23), Ba2 +2.53 (principal values +2.08, +2.53 and +2.99), Ca +1.72, Ge −3.91.", "Static permittivity, with the ions free and the cell held: 34.4 along a, 22.6 along b and 68.5 along c, with a mean of 41.8. Of the 26.0 that the ions add to the mean permittivity, 15.7 comes from the vibration at 30 cm⁻¹ (kinetic energy 76% Ba and 22% Ge) and 2.42 from that at 44 cm⁻¹ (68% Ba and 24% Ge). The polar vibrations' mean frequency, weighted by what each adds and taken over inverse squares, is 36 cm⁻¹.", "Optical vibrations at Γ, without the longitudinal shift, run from 30 to 206 cm⁻¹, and number 33. The lowest optical vibration's kinetic energy is 76% Ba and 22% Ge, and the highest one's 96% Ca. With the field that a long polar wave brings, the polar vibrations reach 185 cm⁻¹ at most, so the highest frequency is still the 206 of one that isn't polar.", "The remaining notes are on the crystal's structure and ground state.", "In r²SCAN, a gap as narrow as this crystal's is often half the real one, or less."]}, "run_times": {"this_property": ["r²SCAN DFPT Γ-point phonons, permittivity and Born charges with their ground state (12 atoms, 96 k-points, 384-point k-mesh for the density and further k-points of its own for the field's response): 2.2 min on 16 vCPUs (AMD EPYC).", "r²SCAN DFPT Γ-point phonons with their ground state (12 atoms, 320 k-points): 2.1 min on 16 vCPUs (AMD EPYC).", "Together these used 68 vCPU-minutes."]}}